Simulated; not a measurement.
{"formula": "SnO", "space_group": "Cmce", "property": "Seebeck coefficient against doping and temperature", "of": {"carriers": "electrons"}, "method": {"name": "Boltzmann equation at a constant relaxation time, on r²SCAN's bands with spin–orbit coupling and without rVV10", "program": "The DFT code and BoltzTraP2 26.3.1", "known_error": "In our only tests with gaps over 1 eV in r²SCAN, on three oxides and TiCoSb, whose gaps reach 2.2 eV, it fell short of all 14 measured coefficients, typically by a third. Our checks add no k-points between the lines that a note describes, so a value can occasionally be off by several times what they show, above all where many bands cross near an edge, as in a supercell."}, "notes": ["Each mass is that of one parabolic band with as many electrons and the same conductivity or Seebeck coefficient.", "The values without an axis are for grains of all orientations side by side.", "While one sign of carrier conducts, the coefficient depends on how the relaxation time changes with energy, and not on its length. The second set of values has scattering in proportion to the density of states, which in doped crystals missed measurements by more, nearly always falling short, and sometimes had the wrong sign.", "The highest power factor is sought among the dopings of 10¹⁷ to 10²¹ per cm³ that give the coefficient the carriers' own sign, and leave the Fermi level within 0.5 eV of the gap.", "Doping only moves the Fermi level in the static crystal's bands, which is crude at 10²¹ per cm³. Phonon drag and polarons are left out, and whether the crystal can be so doped or so heated isn't calculated.", "The remaining notes are on the crystal's structure and ground state.", "The gap in r²SCAN+rVV10 is typically 20 to 30% too narrow, by our tests."], "caution": "The crystal's structure or ground state is in some doubt; see the notes after the results.", "values": {"net_doping_per_cm3": [1e+18, 1e+19, 1e+20, 1e+21], "seebeck_coefficient_microvolt_per_K": {"300 K": [-482, -287, -116, -33], "600 K": [-575, -378, -191, -67], "900 K": [-633, -436, -244, -99]}, "seebeck_coefficient_with_scattering_by_density_of_states_microvolt_per_K": {"300 K": [-435, -242, -81, 0], "600 K": [-523, -326, -142, -10], "900 K": [-573, -375, -184, -27]}, "seebeck_coefficient_by_axis_microvolt_per_K": {"a": {"300 K": [-482, -287, -116, -32], "600 K": [-574, -376, -189, -64], "900 K": [-630, -433, -241, -93]}, "b": {"300 K": [-483, -288, -117, -36], "600 K": [-576, -379, -192, -71], "900 K": [-635, -438, -246, -102]}, "c": {"300 K": [-483, -288, -117, -29], "600 K": [-576, -379, -192, -66], "900 K": [-635, -437, -246, -104]}}, "conductivity_over_relaxation_time_1e18_per_ohm_m_s": {"300 K": [0.085, 0.85, 8.2, 68], "600 K": [0.081, 0.81, 7.9, 65], "900 K": [0.076, 0.76, 7.4, 62]}, "conductivity_over_relaxation_time_by_axis_1e18_per_ohm_m_s": {"a": {"300 K": [0.11, 1.1, 10, 82], "600 K": [0.1, 1.0, 9.8, 79], "900 K": [0.094, 0.94, 9.2, 74]}, "b": {"300 K": [0.097, 0.97, 9.4, 80], "600 K": [0.093, 0.93, 9.1, 78], "900 K": [0.088, 0.88, 8.6, 74]}, "c": {"300 K": [0.051, 0.51, 4.9, 41], "600 K": [0.049, 0.49, 4.8, 39], "900 K": [0.046, 0.46, 4.5, 38]}}, "undoped_seebeck_coefficient_microvolt_per_K": {"900 K": -502}, "undoped_seebeck_coefficient_with_scattering_by_density_of_states_microvolt_per_K": {"900 K": -800}, "undoped_seebeck_coefficient_by_axis_microvolt_per_K": {"a": {"900 K": -787}, "b": {"900 K": -942}, "c": {"900 K": 185}}, "undoped_conductivity_over_relaxation_time_1e18_per_ohm_m_s": {"900 K": 0.00047}, "undoped_conductivity_over_relaxation_time_by_axis_1e18_per_ohm_m_s": {"a": {"900 K": 0.0005}, "b": {"900 K": 0.00043}, "c": {"900 K": 0.00048}}, "undoped_carriers_of_each_sign_per_cm3": {"900 K": 4600000000000000.0}, "fermi_level_above_the_conduction_band_bottom_eV": {"300 K": [-0.08, -0.02, 0.08, 0.34], "600 K": [-0.22, -0.09, 0.05, 0.33], "900 K": [-0.38, -0.2, 0.0, 0.3]}, "conductivity_mass_in_electron_masses": {"300 K": [0.33, 0.33, 0.34, 0.42], "600 K": [0.35, 0.35, 0.36, 0.43], "900 K": [0.37, 0.37, 0.38, 0.46]}, "seebeck_mass_in_electron_masses": {"300 K": [0.92, 0.92, 0.93, 1.1], "600 K": [0.94, 0.94, 0.95, 1.1], "900 K": [0.98, 0.99, 1.0, 1.2]}, "highest_power_factor_over_relaxation_time_1e10_W_per_m_K2_s": {"300 K": 11, "600 K": 31, "900 K": 60}, "doping_at_that_power_factor_per_cm3": {"300 K": 8e+19, "600 K": 2e+20, "900 K": 8e+20}, "seebeck_coefficient_at_that_power_factor_microvolt_per_K": {"300 K": -131, "600 K": -133, "900 K": -107}, "gap_of_these_bands_eV": 1.66}, "structure": {"cell": {"a": 4.509, "b": 5.162, "c": 12.143}, "sites": [["Sn", "8f", 0, 0.1799, 0.1142], ["O", "8f", 0, 0.221, 0.9392]], "relaxed_in": "r²SCAN+rVV10", "starting_structure": "a calculated one from the Materials Project"}, "ground_state": {"method": "r²SCAN+rVV10", "program": "dft", "energy_above_hull_meV_per_atom": 191, "magnetic_order": "none"}, "notes_on_the_results": {"notes": ["The bands have a gap of 1.66 eV, against a gap of 1.67 eV without spin–orbit coupling.", "The sums count the calculated bands' states within 1.2 eV of the band edges, with BoltzTraP2's limit on the Fermi function's argument (fd._FD_XMAX) set to 60. For the second set, our script finds the mean squared velocity at each energy in bins of 0.005 meV, on up to eight randomly shifted k-meshes.", "BoltzTraP2 interpolated the bands from 2,071 k-points that symmetry leaves distinct, and misses further points near the edges by about 1 meV. The crystal's lattice planes lie up to 12.1 Å apart, so each k-point near a band edge was put on a line of 16 across the zone, at right angles to those planes. As a check, the sums were repeated with lines of half as many, and with a Fourier series that is smoother from one line to the next, each time with other random shifts. That changes the given tables of Seebeck coefficients and conductivities by 2% or less, with a coefficient's size taken as at least 86 μV/K and at most 500.", "The undoped values hang on the gap, and the coefficient above all on the assumption that electrons and holes have the same relaxation time. At 900 K they hold only for a perfect crystal, since a real one's defects can outnumber so few carriers. At 300 and 600 K so few carriers cross the gap that they aren't given.", "The remaining notes are on the crystal's structure and ground state.", "The crystal's relaxation began in space group Cmc2_1 with 8 atoms in the primitive cell, and ended within 0.03 Å of the higher symmetry of space group Cmce.", "Another structure of this formula, a measured one (COD 1100021) in space group P4/nmm, lies 152 meV per atom below the crystal."]}, "run_times": {"this_property": ["r²SCAN single point, 2 runs (8 atoms): 7 s (256 k-points) and 11 s (72 k-points) on 4 vCPUs.", "r²SCAN single point with band energies, 3 runs (8 atoms, 72 k-points): from 5 s (bands at 17 k-points) to 28 s (bands at 53 k-points) on 4 vCPUs, summing to 54 s.", "r²SCAN+SOC single point with band energies, 4 runs (8 atoms, 72 k-points): from 9 s (bands at 17 k-points) to 35 s (bands at 255 k-points) on 16 vCPUs (AMD EPYC), summing to 90 s.", "r²SCAN+SOC single point with band energies, 7 runs (8 atoms, 72 k-points): from 1.8 min (bands at 224 k-points) to 5.0 min (bands at 223 k-points) on 4 vCPUs (Intel Xeon), summing to 22 min.", "BoltzTraP2, band interpolation and Boltzmann transport, 3 runs (8 atoms, 8 bands): from 51 s (1,123 irreducible k-points) to 86 s (2,071 irreducible k-points) on 4 vCPUs (AMD EPYC), summing to 3.3 min.", "Together these used 2.2 vCPU-hours."]}}